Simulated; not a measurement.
{"formula": "GdAlO3", "space_group": "Pnma", "property": "relaxed structure and ground state", "method": {"name": "LDA", "program": "dft", "in_general": "The crystal is relaxed with density functional theory in a plane-wave PAW code, using LDA, the local density approximation, with spin. DFT starts from a learned potential's guess (PET-MAD or PET-OMat) where that lies near the starting structure, and from the starting structure too where the guess goes far. A few collinear magnetic orders are tried wherever a moment survives, and the relaxation keeps the starting symmetry unless such an order lowers it. All this is at 0 K, for perfectly ordered crystals, without zero-point energy, spin–orbit coupling, a Hubbard U or long-range dispersion forces.", "caveats": ["Its PAW files were made for PBE, and in tests two programs' LDA formation energies typically differed by 0.01 eV per atom, and by 0.02 in oxides."]}, "structure": {"cell": {"a": 5.25, "b": 7.352, "c": 5.181}, "sites": [["Gd", "4c", 0.0424, 0.25, 0.4903], ["Al", "4a", 0, 0, 0], ["O", "4c", 0.4844, 0.25, 0.5761], ["O", "8d", 0.2133, 0.5405, 0.7137]], "relaxed_in": "LDA", "starting_structure": "a measured one from the Crystallography Open Database", "before_relaxation": {"space_group": "Pnma", "cell": {"a": 5.305, "b": 7.449, "c": 5.254}, "sites": [["Gd", "4c", 0.0378, 0.25, 0.4919], ["Al", "4a", 0, 0, 0], ["O", "4c", 0.4861, 0.25, 0.5721], ["O", "8d", 0.215, 0.5382, 0.7153]]}}, "values": {"volume_Å3_per_atom": 10.0, "density_g_per_cm3": 7.71, "formation_energy_eV_per_atom": -3.689, "band_gap_eV": 3.43, "least_direct_gap_eV": 3.44, "magnetic_order": "antiferromagnetic", "net_spin_moment_μB_per_formula_unit": 0.0, "largest_atomic_spin_moment_μB": 6.77}, "measured": ["Measured at 295 K: a = 5.305 Å, b = 7.449 Å and c = 5.254 Å (Acta Crystallographica C, 2004; COD 2014561). The relaxed volume is 3.7% smaller. In the measured cell, the relaxed fractional coordinates put every atom within 0.03 Å of its measured place."], "notes_on_the_results": {"notes": ["Relaxed GdAlO₃: space group Pnma, 20 atoms in the primitive cell, 10.00 Å³ per atom, 7.71 g/cm³", "Neighbours: Gd has 10 O (8 at 2.27 to 2.59 and 2 at 2.95 to 2.96 Å) [2 more O at 3.15 Å]. Al has 6 O (4 at 1.88 and 2 at 1.89 Å) [AlO₆ octahedron]. O1 has 2 Al at 1.88 Å (155° apart) and 4 Gd (2 at 2.27 to 2.36 and 2 at 2.95 to 2.96 Å). O2 has 2 Al at 1.88 and 1.89 Å (155° apart) and 3 Gd (1 at 2.30, 1 at 2.46 and 1 at 2.59 Å). The shortest Gd–Al distance is 3.03 Å, Gd–Gd 3.62 Å and Al–Al 3.68 Å.", "Formation energy: −3.689 eV per atom, from hcp Gd (space group P6_3/mmc, antiferromagnetic in LDA, unlike the real metal), fcc Al (space group Fm-3m) and O₂ molecules.", "Magnetism: antiferromagnetic, with no net moment. Spins are opposed in all of the Gd–Gd pairs at 3.62 Å and in all at 3.70 Å. The spins form alternating (110) layers, 2.1 Å apart. The pairs that O bridges at over 140° are Gd–O–Gd at 5.00 to 5.25 Å (161 to 166°), all parallel. The moments within atomic spheres, whose radii are about 0.4 of each atom's shortest bond and so grow with it, are Gd ±6.77 μB.", "This is the lowest state found from 13 collinear starts. On the structure relaxed from parallel spins, rougher runs with fewer k-points give the states these energies in meV per Gd, by the share of Gd–Gd pairs that are opposed: this order (all at 3.62 Å, all at 3.70 Å, none at 5.00 Å, none at 5.18 Å and none at 5.25 Å), −4.8; all at 3.62 Å, half at 3.70 Å, half at 5.00 Å, none at 5.18 Å and none at 5.25 Å, −4.0; half at 3.62 Å, all at 3.70 Å, half at 5.00 Å, all at 5.18 Å and all at 5.25 Å, −3.4; all at 3.62 Å, none at 3.70 Å, all at 5.00 Å, none at 5.18 Å and none at 5.25 Å, −3.2; parallel, 0. With the full k-points, and relaxed only where that promised a gain, this state lies 4.8 meV per Gd below parallel spins. This order promised next to none, so its structure is the one to which the parallel start relaxed. The list leaves out further states, from −3.0 up.", "Band gap (LDA): 3.43 eV, indirect, from Γ to the zone-boundary point k = (0.5, 0, 0). The least direct gap is 3.44 eV, at Γ. Here k is in the reciprocal axes of the conventional cell."]}, "run_times": {"this_calculation": ["LDA single point, 15 runs (spin-polarised): from 17 s (20 atoms, 36 k-points, light settings) to 1.9 min (20 atoms, 200 k-points) on 4 vCPUs (Intel Xeon), summing to 9.3 min.", "LDA single point, 3 runs (spin-polarised): from 6 s (40 atoms, 16 k-points, light settings) to 44 s (20 atoms, 200 k-points) on 16 vCPUs, summing to 57 s.", "LDA relaxation (20 atoms, 54 k-points, spin-polarised, 6 steps): 16 s on 16 vCPUs (AMD EPYC).", "LDA single point with band energies, 2 runs (20 atoms, 200 k-points, spin-polarised): 20 s (bands at 32 k-points) and 24 s (bands at 81 k-points) on 16 vCPUs (AMD EPYC).", "Together these used 69 vCPU-minutes."]}}